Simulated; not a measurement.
{"formula": "LiZnBO3", "space_group": "P-1", "property": "orbital make-up of the electronic states", "method": {"name": "r²SCAN, with Löwdin's projections of the states", "program": "our DFT code", "known_error": "In our tests on 61 crystals, our DFT code and VASP agreed within 0.05 eV on a centre and 1 point on a share nine times in ten, but another choice of orbitals often changes a share by 10 to 60% of itself, and typically moves a centre by 0.1 eV, or by 0.3 for an early metal's d and 0.7 for a metal's p."}, "notes": ["Our DFT code projects the states on free atoms' orbitals, made orthogonal by Löwdin's method, and our own script averages over energy, so counts and shares are approximate.", "A shell's centre is the mean energy of the middle 80% of its filled states, over all its element's atoms, and its marks are the means around their 10% and 90% points. Its count includes its share of the bonds, so a formally empty shell has one too.", "What a shell has below the lowest energy that is counted, as in the 2s bands of N, O and F, is left out, so its count can be short.", "In our tests against measurement (in arXiv:1505.05245 and arXiv:2007.11150), r²SCAN put the d states of Zn and Cd 1.6 to 3.2 eV too high.", "Energies are from the valence-band top, and states are counted down to −12 eV, or −17 for Zn 3d. A shell may have gaps between its marks, so its centre is a mean and needn't be a level. Weight in a distant band can pull a mark far out, and the centre too.", "The shares of the highest filled and the lowest empty state are means over any states that are degenerate with them. Those within 0.3 eV can differ, since a flatter band nearby can outweigh that state.", "The remaining notes are on the crystal's structure and ground state.", "The gap in r²SCAN is typically 20 to 30% too narrow, by our tests."], "caution": "Some of these results are doubtful; see the notes after them.", "structure": {"cell": {"a": 5.06, "b": 6.006, "c": 7.989, "alpha": 103.46, "beta": 89.96, "gamma": 90.47}, "sites": [["Li", "2i", 0.1733, 0.2723, 0.1029], ["Li", "2i", 0.1774, 0.9693, 0.7738], ["Zn", "2i", 0.322, 0.1551, 0.4204], ["Zn", "2i", 0.3426, 0.4618, 0.7829], ["B", "2i", 0.1737, 0.6641, 0.4133], ["B", "2i", 0.3341, 0.8368, 0.0759], ["O", "2i", 0.0983, 0.3253, 0.5988], ["O", "2i", 0.2007, 0.9965, 0.1973], ["O", "2i", 0.2004, 0.7343, 0.9273], ["O", "2i", 0.3, 0.8345, 0.5346], ["O", "2i", 0.3064, 0.4901, 0.3045], ["O", "2i", 0.4034, 0.2128, 0.9025]], "relaxed_in": "r²SCAN", "starting_structure": "a calculated one from the Materials Cloud three-dimensional crystals database, as copied in the data set Massive Atomic Diversity"}, "values": {"filled_shells": {"Zn 3d": {"electrons_per_atom": 9.9, "centre_eV": -4.16, "lower_mark_eV": -5.6, "upper_mark_eV": -2.0}, "B 2p": {"electrons_per_atom": 1.0, "centre_eV": -4.53, "lower_mark_eV": -6.0, "upper_mark_eV": -2.3}, "O 2p": {"electrons_per_atom": 5.2, "centre_eV": -2.91, "lower_mark_eV": -6.2, "upper_mark_eV": -0.6}}, "shares_within_0.3_eV_of_the_valence_band_top_percent": {"O 2p": 86, "Zn 3d": 11, "the rest": 2}, "shares_within_0.3_eV_of_the_conduction_band_bottom_percent": {"O 2p": 6, "the rest": 93}, "shares_of_the_highest_filled_state_percent": {"O 2p": 87, "Zn 3d": 11, "the rest": 2}, "shares_of_the_lowest_empty_state_percent": {"O 2p": 4, "the rest": 96}}, "ground_state": {"method": "r²SCAN", "program": "our DFT code", "energy_above_hull_meV_per_atom": 0, "magnetic_order": "none"}, "notes_on_the_results": {"notes": ["The rest of the states lies in shells that aren't named, such as most elements' outer s, or in no orbital, as between the atoms. At the conduction-band bottom it is so large that the named shells are a poor description. Most metals' empty p shells aren't projected on, so their neighbours' counts and shares take in part of that weight."]}, "run_times": {"this_property": ["Our DFT code, r²SCAN single point with density of states (24 atoms, 100 k-points, 770-point k-mesh for the density of states): 40 s on 16 vCPUs (AMD EPYC)."]}}